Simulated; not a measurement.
{"material": "amorphous SiO₂/largely crystalline HfO₂ with an oxide layer of 75% Be and 25% Y", "family": "dipole layers between amorphous silica and largely crystalline hafnia", "design": {"dopant": "Be", "codopant": "Y", "share": 25}, "added_cations_1e14_per_cm2": {"Be": 5.44, "Y": 1.81}, "method": "Learned potentials made this structure. NEP89 quenched the two films, and PET-MAD relaxed them, and then, with every mass set to 25 u, melted the middle of the stack at 5000 K, held it at 3200 K for 4.5 ps, cooled it to 1400 K in 9 ps and then to 100 K, and relaxed it. r²SCAN at 500 eV (PAW, Γ point, dipole correction) then relaxed it for up to 12 steps, towards 0.12 eV/Å. Atoms tagged 0 stayed where the potentials put them, and those tagged 2 moved as one body. The undoped stacks' and crystalline oxides' values were calculated beforehand in the DFT code, with the same PAW files. A threshold shift is the vacuum step of a blank, which is the same stack with a layer of HfO₂, less this stack's.", "check_against_measurements": "This method missed its check: for six elements, differences between mean shifts were 0.32 V off, where 0.25 was allowed and predicting no change gives 0.44. That supports a large change's direction, and not its size. The other quantities are unchecked. No measured shift was compared for Be. Measured with Y alone, in other stacks: −0.14 V for 0.1 nm of its oxide, and −0.22 V for 0.7 nm (Zheng et al., IEEE Transactions on Electron Devices, 2022).", "limits": "There is no silicon channel, gate metal or fixed charge, and the layer was put at the interface by hand. The potentials have no explicit long-range electrostatics. PET-MAD's energies favour large dipoles more than r²SCAN's do, so it probably exaggerates differences between layers. The slab's free faces can set its gap. The melt's height is fixed by an assumed volume for each oxide, which the added thickness mostly repeats.", "note": "This is one small glass. Its step scatters from glass to glass by 0.6 to 1.2 V, depending on the layer, so only the mean of many is a prediction. A state's shares are as the DFT code divides it among the atoms, and another division would give other shares.", "zero_of_the_shifts": "The blank only adds HfO₂ to HfO₂, which should shift nothing, yet its vacuum step lies 0.26 ± 0.05 V from that of the stack with no layer, for an unknown cause. So the zero of these shifts is unsure by about that much, and those from the blank were mostly more negative than the measured ones. This layer's mean shift is negative from the blank and positive from the stack with no layer, so the calculation doesn't show which way it moves a threshold.", "threshold_shift_of_all_cells_V": {"mean": -0.084, "standard_error": 0.073, "cells": 128, "mean_from_the_stack_with_no_layer": 0.18}, "r2SCAN": {"vacuum_step_hafnia_less_silica_eV": -1.864, "slab_gap_eV": 3.936, "highest_filled_state_shares": {"Si": 0.0, "O": 0.94, "Hf": 0.02, "Y": 0.01, "Be": 0.02}, "lowest_empty_state_shares": {"Si": 0.0, "O": 0.4, "Hf": 0.6, "Y": 0.0, "Be": 0.0}, "threshold_shift_V": 0.081, "largest_force_left_eV_per_angstrom": 0.107, "dopants": {"Be": {"effective_coordination_number": 3.18, "oxygen_bond_angstrom": 1.573, "share_of_its_oxygens_on_Si": 0.44, "share_of_its_oxygens_on_Hf": 0.5}, "Y": {"effective_coordination_number": 4.62, "oxygen_bond_angstrom": 2.244, "share_of_its_oxygens_on_Si": 0.3, "share_of_its_oxygens_on_Hf": 0.6}}, "Si_O_Si_bridges": 41, "oxygens_on_one_Si": 14, "O_O_bonds": 0}, "structure_from_the_learned_potentials": {"cell_angstrom": [10.5, 10.5, 28.0], "elements": "Si Si Si O O Si O Si O O O O O Si O Si O Si O O O Si O O Si O O O O O Si Si Si O Si Si O Si O O O O Si O Si O O O O O Si Si O O O Si Si O O O Si O O Si O O O O O O O O O O Hf O Hf Hf Hf O O Hf O O O O O O Hf Hf O Hf Hf O O Hf Hf O O Hf Hf Hf O O O Hf O Hf O Hf Hf O O O O O Hf O O Hf O O O O O O O O O O Hf O O O O O Hf O O Hf O O O Hf Y O O Be Be Be Be Be O O Y O O Be O O O", "tags": "01111111100001010101110111110010001100111110011111000000000100001001011121112222112112211221212212122121211122121112112211112121121122212122222111111111111111111", "positions_angstrom": [[6.223, 4.49, 6.518], [6.034, 4.216, 9.612], [8.442, 2.581, 10.341], [4.199, 10.051, 12.8], [5.438, 5.908, 14.574], [1.602, 5.554, 10.799], [1.009, 4.922, 9.394], [8.678, 6.929, 11.045], [0.672, 5.617, 12.084], [4.187, 0.811, 5.867], [7.568, 8.087, 5.969], [6.368, 3.982, 8.046], [7.666, 4.291, 5.77], [4.666, 4.593, 18.319], [9.73, 7.758, 7.45], [4.52, 0.912, 11.985], [4.166, 2.169, 8.061], [7.4, 0.59, 12.089], [9.373, 4.705, 7.704], [8.51, 1.74, 11.712], [4.953, 8.522, 15.042], [3.809, 9.462, 14.262], [4.89, 8.663, 6.322], [7.497, 7.703, 14.688], [6.016, 7.232, 15.245], [5.692, 5.785, 9.835], [8.277, 6.189, 9.618], [7.033, 10.358, 10.704], [3.679, 10.112, 8.161], [10.27, 10.38, 7.178], [7.482, 0.149, 9.191], [9.988, 9.17, 8.192], [6.169, 7.696, 6.778], [6.127, 0.39, 8.343], [6.808, 6.944, 9.654], [4.056, 3.671, 11.686], [9.416, 6.224, 5.42], [9.2, 7.764, 5.915], [9.811, 3.32, 10.081], [2.888, 4.69, 11.313], [3.562, 2.202, 12.284], [1.344, 9.418, 11.587], [1.025, 8.403, 10.4], [8.571, 9.499, 8.869], [10.389, 3.931, 8.717], [7.197, 7.712, 11.052], [8.2, 1.604, 9.089], [7.29, 3.714, 10.548], [9.978, 7.844, 10.767], [7.99, 10.114, 13.165], [9.216, 4.729, 6.074], [3.746, 9.859, 6.541], [6.428, 7.874, 8.401], [5.076, 3.48, 5.912], [2.205, 9.547, 6.0], [0.645, 10.102, 5.844], [0.906, 2.618, 6.175], [0.977, 9.071, 8.812], [0.717, 1.18, 5.372], [4.824, 3.386, 10.272], [3.995, 2.358, 6.441], [5.842, 6.102, 6.48], [2.51, 2.918, 6.049], [4.596, 0.791, 8.824], [4.4, 0.661, 10.402], [0.59, 2.769, 7.795], [10.373, 3.712, 5.498], [1.996, 7.095, 10.377], [10.183, 8.895, 5.149], [6.304, 6.957, 16.857], [6.013, 1.361, 12.483], [5.121, 4.254, 12.78], [9.765, 4.715, 21.028], [4.728, 6.029, 19.105], [7.992, 5.005, 17.359], [3.701, 0.256, 15.265], [1.016, 0.58, 21.321], [6.264, 8.489, 22.418], [2.76, 3.242, 22.421], [6.264, 9.962, 21.029], [4.404, 0.781, 19.208], [9.892, 2.466, 18.629], [6.264, 1.99, 20.836], [8.367, 2.55, 14.215], [4.581, 8.606, 18.451], [4.512, 1.945, 22.794], [1.014, 1.95, 22.794], [6.308, 0.59, 17.364], [6.302, 2.158, 18.751], [9.764, 3.244, 22.421], [2.766, 9.965, 21.035], [9.758, 7.653, 18.733], [6.261, 3.241, 22.42], [1.046, 3.587, 19.235], [1.014, 7.198, 22.794], [9.767, 8.493, 22.423], [4.311, 10.417, 17.326], [2.765, 1.993, 20.835], [1.494, 2.854, 16.959], [4.514, 0.578, 21.32], [4.512, 5.827, 21.314], [9.581, 1.116, 14.764], [6.267, 7.239, 20.832], [4.599, 3.33, 19.352], [8.01, 1.946, 22.792], [8.307, 10.336, 17.476], [0.896, 1.853, 14.513], [2.687, 2.414, 18.755], [8.015, 7.196, 22.787], [1.014, 5.832, 21.318], [6.268, 7.557, 18.766], [1.01, 4.392, 22.847], [8.1, 0.949, 19.215], [10.148, 6.751, 14.432], [7.965, 3.333, 18.68], [4.513, 4.387, 22.842], [1.19, 4.917, 17.564], [2.397, 9.555, 17.501], [9.77, 1.995, 20.837], [2.765, 8.491, 22.421], [1.93, 6.853, 16.981], [10.184, 9.338, 17.475], [7.942, 6.155, 19.106], [8.259, 10.048, 15.559], [8.012, 4.388, 22.843], [9.825, 4.188, 17.377], [9.767, 9.965, 21.034], [9.366, 6.782, 16.932], [3.4, 3.917, 14.779], [6.263, 4.712, 21.029], [2.59, 7.771, 18.658], [7.915, 8.716, 18.71], [4.516, 7.194, 22.787], [2.763, 7.242, 20.834], [9.775, 7.244, 20.835], [0.094, 9.819, 14.135], [8.013, 5.827, 21.316], [0.996, 8.709, 19.353], [2.761, 4.715, 21.032], [8.014, 0.577, 21.321], [4.516, 9.635, 22.845], [8.013, 9.637, 22.846], [1.016, 9.641, 22.851], [2.603, 2.272, 15.369], [7.402, 4.297, 13.466], [8.025, 5.206, 15.355], [8.687, 5.964, 12.37], [7.891, 9.194, 14.359], [4.474, 4.775, 14.149], [1.199, 9.466, 13.097], [1.015, 9.961, 18.318], [8.822, 6.589, 15.272], [5.972, 4.161, 17.462], [1.03, 0.924, 19.033], [0.715, 8.255, 15.581], [3.754, 1.842, 17.107], [9.485, 1.417, 16.893], [10.156, 6.108, 13.039], [3.178, 4.502, 17.751], [2.377, 8.734, 14.087], [0.902, 6.185, 19.153]]}, "structure_after_r2SCAN": {"cell_angstrom": [10.5, 10.5, 28.0], "elements": "Si Si Si O O Si O Si O O O O O Si O Si O Si O O O Si O O Si O O O O O Si Si Si O Si Si O Si O O O O Si O Si O O O O O Si Si O O O Si Si O O O Si O O Si O O O O O O O O O O Hf O Hf Hf Hf O O Hf O O O O O O Hf Hf O Hf Hf O O Hf Hf O O Hf Hf Hf O O O Hf O Hf O Hf Hf O O O O O Hf O O Hf O O O O O O O O O O Hf O O O O O Hf O O Hf O O O Hf Y O O Be Be Be Be Be O O Y O O Be O O O", "tags": "01111111100001010101110111110010001100111110011111000000000100001001011121112222112112211221212212122121211122121112112211112121121122212122222111111111111111111", "positions_angstrom": [[6.223, 4.49, 6.518], [6.038, 4.232, 9.604], [8.452, 2.602, 10.317], [4.202, 10.196, 12.774], [5.26, 6.242, 14.491], [1.563, 5.61, 10.78], [0.98, 4.966, 9.382], [8.667, 7.025, 11.037], [0.659, 5.648, 12.088], [4.187, 0.811, 5.867], [7.568, 8.087, 5.969], [6.368, 3.982, 8.046], [7.666, 4.291, 5.77], [4.528, 5.027, 18.179], [9.73, 7.758, 7.45], [4.509, 1.048, 11.952], [4.166, 2.169, 8.061], [7.366, 0.68, 12.02], [9.373, 4.705, 7.704], [8.557, 1.736, 11.664], [4.872, 8.845, 15.075], [3.724, 9.728, 14.24], [4.89, 8.663, 6.322], [7.382, 7.95, 14.604], [5.9, 7.517, 15.181], [5.708, 5.798, 9.851], [8.291, 6.251, 9.626], [7.006, 10.398, 10.67], [3.679, 10.112, 8.161], [10.27, 10.38, 7.178], [7.493, 0.169, 9.167], [9.988, 9.17, 8.192], [6.169, 7.696, 6.778], [6.127, 0.39, 8.343], [6.803, 6.969, 9.659], [4.041, 3.789, 11.662], [9.416, 6.224, 5.42], [9.2, 7.764, 5.915], [9.822, 3.335, 10.083], [2.879, 4.78, 11.251], [3.557, 2.333, 12.294], [1.355, 9.537, 11.538], [1.019, 8.472, 10.404], [8.571, 9.499, 8.869], [10.389, 3.931, 8.717], [7.17, 7.768, 11.043], [8.202, 1.63, 9.062], [7.296, 3.73, 10.538], [9.969, 7.939, 10.811], [7.929, 10.226, 13.111], [9.216, 4.729, 6.074], [3.746, 9.859, 6.541], [6.428, 7.874, 8.401], [5.076, 3.48, 5.912], [2.205, 9.547, 6.0], [0.645, 10.102, 5.844], [0.906, 2.618, 6.175], [0.977, 9.071, 8.812], [0.717, 1.18, 5.372], [4.819, 3.428, 10.275], [3.995, 2.358, 6.441], [5.842, 6.102, 6.48], [2.51, 2.918, 6.049], [4.596, 0.791, 8.824], [4.357, 0.73, 10.392], [0.59, 2.769, 7.795], [10.373, 3.712, 5.498], [1.965, 7.152, 10.392], [10.183, 8.895, 5.149], [6.237, 7.231, 16.778], [6.011, 1.51, 12.392], [5.077, 4.452, 12.74], [9.634, 5.192, 20.89], [4.598, 6.462, 18.97], [7.848, 5.427, 17.253], [3.592, 0.586, 15.153], [0.885, 1.057, 21.183], [6.134, 8.965, 22.28], [2.63, 3.719, 22.282], [6.134, 10.439, 20.89], [4.298, 1.237, 19.067], [9.776, 2.91, 18.463], [6.134, 2.467, 20.697], [8.244, 2.785, 14.082], [4.495, 9.035, 18.303], [4.382, 2.422, 22.655], [0.884, 2.427, 22.655], [6.193, 1.041, 17.216], [6.16, 2.605, 18.607], [9.634, 3.721, 22.282], [2.635, 10.442, 20.896], [9.642, 8.089, 18.605], [6.131, 3.718, 22.282], [0.933, 4.033, 19.086], [0.884, 7.675, 22.656], [9.637, 8.97, 22.284], [4.208, 10.833, 17.196], [2.634, 2.469, 20.696], [1.359, 3.297, 16.805], [4.384, 1.055, 21.182], [4.382, 6.304, 21.175], [9.492, 1.394, 14.62], [6.137, 7.716, 20.693], [4.452, 3.78, 19.225], [7.88, 2.422, 22.653], [8.183, 10.778, 17.368], [0.767, 2.193, 14.392], [2.558, 2.847, 18.605], [7.885, 7.672, 22.649], [0.883, 6.309, 21.179], [6.16, 7.985, 18.641], [0.88, 4.869, 22.708], [7.96, 1.403, 19.088], [10.087, 7.006, 14.341], [7.838, 3.77, 18.541], [4.382, 4.864, 22.703], [1.063, 5.356, 17.426], [2.29, 10.01, 17.429], [9.64, 2.472, 20.698], [2.635, 8.968, 22.282], [1.82, 7.3, 16.876], [10.073, 9.764, 17.375], [7.834, 6.601, 18.993], [8.173, 10.31, 15.491], [7.882, 4.865, 22.704], [9.7, 4.63, 17.263], [9.636, 10.442, 20.895], [9.254, 7.202, 16.793], [3.233, 4.279, 14.599], [6.133, 5.189, 20.89], [2.472, 8.231, 18.537], [7.787, 9.156, 18.577], [4.385, 7.67, 22.648], [2.633, 7.719, 20.695], [9.645, 7.721, 20.696], [0.038, 10.129, 14.008], [7.883, 6.304, 21.177], [0.872, 9.15, 19.25], [2.631, 5.192, 20.893], [7.884, 1.054, 21.182], [4.386, 10.112, 22.707], [7.882, 10.114, 22.708], [0.886, 10.118, 22.712], [2.466, 2.648, 15.227], [7.32, 4.526, 13.382], [7.926, 5.501, 15.249], [8.684, 6.063, 12.355], [7.784, 9.421, 14.339], [4.358, 5.098, 14.02], [1.165, 9.688, 13.03], [0.892, 10.39, 18.209], [8.722, 6.879, 15.128], [5.834, 4.556, 17.337], [0.895, 1.365, 18.898], [0.536, 8.594, 15.503], [3.612, 2.25, 16.956], [9.366, 1.819, 16.742], [10.152, 6.226, 13.012], [3.057, 4.936, 17.578], [2.293, 9.01, 14.078], [0.776, 6.632, 19.022]]}, "run_times": ["melt and quench of 2 cells with the learned potential PET-MAD, 64 runs (161 atoms): 2,073 to 7,025 s each on 4 vCPUs (AMD EPYC, Intel Xeon).", "r²SCAN relaxation, 128 runs (161 atoms): 112 to 794 s each on 16 vCPUs (AMD EPYC, Intel Xeon).", "HSE06 single point, 4 runs (161 atoms): 350 to 705 s each on 16 vCPUs (AMD EPYC, Intel Xeon)."]}